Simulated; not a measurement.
{"formula": "V3Zn4", "space_group": "P2_1/m", "property": "orbital make-up of the electronic states", "method": {"name": "r²SCAN, with Löwdin's projections of the states", "program": "our DFT code", "known_error": "In our tests on 61 crystals, our DFT code and VASP agreed within 0.05 eV on a centre and 1 point on a share nine times in ten, but another choice of orbitals often changes a share by 10 to 60% of itself, and typically moves a centre by 0.1 eV, or by 0.3 for an early metal's d and 0.7 for a metal's p."}, "notes": ["Our DFT code projects the states on free atoms' orbitals, made orthogonal by Löwdin's method, and our own script averages over energy, so counts and shares are approximate.", "A shell's centre is the mean energy of the middle 80% of its filled states, over all its element's atoms, and its marks are the means around their 10% and 90% points. Its count includes its share of the bonds, so a formally empty shell has one too.", "In our tests against measurement (in arXiv:1505.05245 and arXiv:2007.11150), r²SCAN put the d states of Zn and Cd 1.6 to 3.2 eV too high.", "Energies are from the Fermi level, and states are counted down to −17 eV. A shell may have gaps between its marks, so its centre is a mean and needn't be a level. Weight in a distant band can pull a mark far out, and the centre too.", "Densities of states are of both spins, and are converged to about 5%, except beside narrow peaks and in dips. Those at the Fermi level are averaged over about 0.1 eV, so beside a steep edge they take in its tail.", "The rest of the states lies in shells that aren't named, such as most elements' outer s, or in no orbital, as between the atoms. Most metals' empty p shells aren't projected on, so their neighbours' counts and shares take in part of that weight.", "The remaining notes are on the crystal's structure and ground state.", "r²SCAN can give a metal moments that are too large, or that the real one lacks, and can choose the wrong order."], "structure": {"cell": {"a": 6.572, "b": 4.102, "c": 7.626, "beta": 109.04}, "sites": [["V", "2e", -0.0001, 0.25, 0.2253], ["V", "2e", 0.1481, 0.25, 0.9614], ["V", "2e", 0.7389, 0.25, 0.8413], ["Zn", "2e", 0.2829, 0.25, 0.665], ["Zn", "2e", 0.4304, 0.25, 0.3941], ["Zn", "2e", 0.5732, 0.25, 0.1178], ["Zn", "2e", 0.8722, 0.25, 0.5424]], "relaxed_in": "r²SCAN", "starting_structure": "a calculated one from the Open Quantum Materials Database"}, "values": {"filled_shells": {"V 3d": {"electrons_per_atom": 4.1, "centre_eV": -1.73, "lower_mark_eV": -3.5, "upper_mark_eV": -0.5}, "Zn 3d": {"electrons_per_atom": 10.0, "centre_eV": -7.62, "lower_mark_eV": -8.2, "upper_mark_eV": -7.1}}, "states_at_the_fermi_level_per_eV_per_atom": 0.42, "mean_states_per_eV_per_atom_in_ranges_from_the_fermi_level": {"−1.5 to 0 eV": 0.72, "−0.3 to 0 eV": 0.5, "0 to 0.3 eV": 0.45, "0 to 1.5 eV": 0.67}, "shares_at_the_fermi_level_percent": {"V 3d": 75, "Zn 3d": 1, "the rest": 23}, "states_at_the_fermi_level_per_eV_per_atom_of_its_element": {"V 3d": 0.74, "Zn 3d": 0.01}}, "ground_state": {"method": "r²SCAN", "program": "our DFT code", "energy_above_hull_meV_per_atom": 93, "magnetic_order": "ferrimagnetic", "kind_of_order_is_decided_in_this_method": false}, "notes_on_the_results": {"notes": ["Within 1.5 eV of the Fermi level the density of states, per eV and atom and averaged over about 0.1 eV, is highest (1.07) at +1.15 eV. Within 1.5 eV of the Fermi level it is lowest (0.42) at +0.05 eV."]}, "run_times": {"this_property": ["Our DFT code, r²SCAN single point with density of states (14 atoms, 270 k-points, 1,584-point k-mesh for the density of states, spin-polarised): 2.2 min on 16 vCPUs (AMD EPYC)."]}}